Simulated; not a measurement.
{"material": "amorphous B₆₆Si₂₈O₆ at 2.515 g/cm³", "family": "covalent amorphous films", "design": {"base": "B", "second": "Si", "second_percent": 28, "third": "O", "third_percent": 6, "fourth": null, "fourth_percent": 0, "packing": 104}, "nominal_atomic_percent": {"B": 66.0, "O": 6.0, "Si": 28.0}, "method": "One cell of this glass, which learned potentials quenched from the melt and DFT then relaxed. One cell's values scatter about the glass's. Springs hindered gas molecules from forming while it was hot, and where there is Si they also hinder any O from bonding to C or H. The density is an input. So fast a quench leaves far more dangling bonds than a real film has, and the composition may really crystallise or unmix. VASP then calculated the cells in r²SCAN+rVV10 at one k-point, without spin. A cell counts as relaxed if no force is over 0.15 eV/Å. A learned potential proposes how the ions follow a strain or a field, and directions in which it slides are pinned. That can leave one cell's modulus a fifth too high. The moduli are Voigt's averages, an upper bound. Neighbours are counted within 0.4 Å of the sum of their covalent radii but not across four-membered rings, and their means are over the atoms other than hydrogen. The mean bond length averages each kind of bond's median, and leaves out bonds to hydrogen. The formation energy is from the elements' crystals and molecules, whose runs had their own cutoff and k-meshes, with no correction. The electrons' responses are plain r²SCAN's. The spectrum is of independent electrons on a finer mesh, with the empty bands raised by HSE06's shift. The index is at 633 nm, from ε∞ in a finite field, with that spectrum's dispersion. A defect's absorption can pull a cell's index below √ε∞.", "check_against_measurements": {"summary": "Against measurements on deposited films, at their measured densities, this method's mean error, and its root-mean-square error in a change, were: Young's modulus 15% high and 31% (9 cases, and 4 with no value); index 31% high and 76% (10 cases, and 7 with no value); dielectric constant κ 4% low and 23% (13 cases, and 1 with no value). Over amorphous materials of all sorts, they were 1% high and 2% for 50 bond lengths, and 1% high and 13% for 53 coordination numbers. The index did no better than predicting no change. No formation energy or thermal conductivity was compared.", "properties": {"Young's modulus": {"bar": "missed, with an error in a change of 31%, against a bar of 22% and 143% for predicting no change", "least_change_taken_as_resolved": "37%"}, "dielectric constant κ": {"bar": "missed, with an error in a change of 23%, against a bar of 15% and 40% for predicting no change", "least_change_taken_as_resolved": "27%"}, "mean bond length": {"bar": "missed, with an error in a change of 2.7% among films, against a bar of 2% and 22% for predicting no change", "least_change_taken_as_resolved": "4%"}, "mean coordination number": {"bar": "missed, with an error in a change of 13% (15% among films), against a bar of 10% and 69% for predicting no change", "least_change_taken_as_resolved": "17%"}}, "failed": {"refractive index": "an error in a change of 76%, against a bar of 3.5% and 18% for predicting no change"}}, "atoms_in_the_cell": {"B": 66, "O": 6, "Si": 28}, "density_g_per_cm3": 2.515, "youngs_modulus_gpa": 222.602, "mean_coordination": 5.04, "mean_bond_length_angstrom": 1.897, "formation_energy_ev_per_atom": 0.064, "pressure_gpa": 1.232, "bulk_modulus_gpa": 138.734, "shear_modulus_gpa": 90.299, "hse06_gap_between_levels_at_gamma_ev": 0.261, "failures": ["It gave no response to a field. The electrons didn't reach self-consistency."], "structure_from_the_learned_potential": {"cubic_cell_side_angstrom": 10.176, "positions_angstrom": {"B": [[2.777, 4.154, 1.32], [3.758, 8.181, 9.309], [9.138, 0.868, 7.72], [4.608, 9.222, 4.914], [3.59, 7.311, 0.678], [5.724, 2.839, 2.239], [1.083, 7.27, 9.187], [7.549, 7.207, 0.808], [9.431, 9.41, 7.282], [9.206, 9.217, 3.207], [1.258, 2.484, 4.062], [1.154, 3.699, 5.401], [2.699, 1.056, 0.829], [7.808, 10.094, 7.343], [9.165, 7.743, 0.702], [2.529, 4.905, 8.172], [0.274, 1.988, 5.376], [9.206, 2.555, 2.133], [6.49, 4.428, 1.97], [3.56, 8.163, 3.961], [9.52, 1.154, 9.46], [6.975, 4.849, 6.32], [1.122, 4.207, 3.797], [3.988, 0.019, 6.212], [6.604, 7.739, 2.212], [2.233, 8.162, 10.121], [9.674, 1.554, 3.872], [6.453, 4.274, 4.936], [6.615, 1.666, 3.224], [4.074, 4.981, 9.108], [6.042, 1.312, 1.6], [8.881, 6.148, 3.186], [8.141, 8.899, 1.651], [1.816, 1.624, 7.775], [6.735, 3.438, 3.505], [1.116, 5.55, 9.164], [4.612, 9.688, 9.264], [8.763, 7.833, 4.195], [8.705, 2.133, 0.552], [8.204, 3.99, 4.422], [2.798, 1.704, 3.973], [4.358, 10.097, 7.761], [10.096, 2.747, 9.748], [4.693, 6.627, 9.622], [0.116, 2.102, 8.107], [10.159, 6.845, 1.96], [1.593, 4.845, 2.328], [2.48, 4.752, 9.902], [7.378, 6.988, 3.594], [1.724, 6.469, 7.785], [2.697, 6.77, 4.573], [8.174, 2.435, 3.487], [4.428, 7.3, 5.232], [1.674, 8.061, 4.206], [1.944, 6.436, 0.439], [0.533, 3.188, 2.563], [7.306, 6.008, 2.087], [8.813, 6.037, 1.154], [2.617, 5.233, 3.938], [8.755, 2.419, 5.121], [3.701, 5.587, 0.563], [0.486, 0.953, 6.78], [7.512, 8.74, 3.373], [2.274, 8.124, 8.316], [10.095, 8.612, 1.854], [0.149, 7.86, 3.383]], "O": [[3.888, 4.686, 3.745], [9.088, 5.009, 4.004], [0.184, 10.127, 9.793], [9.76, 0.211, 3.714], [4.446, 7.255, 6.654], [1.219, 6.119, 1.663]], "Si": [[5.853, 3.038, 6.629], [9.713, 3.485, 6.615], [1.125, 6.772, 5.941], [7.413, 6.704, 7.145], [5.076, 3.217, 8.872], [2.397, 3.384, 6.885], [6.558, 7.279, 9.27], [1.361, 9.694, 0.879], [7.371, 1.369, 6.107], [4.531, 4.599, 2.226], [9.532, 4.725, 9.814], [3.714, 6.634, 7.88], [6.615, 9.579, 8.836], [3.878, 2.013, 5.66], [4.565, 8.202, 2.174], [2.093, 9.784, 7.049], [9.767, 8.573, 9.09], [2.642, 9.941, 4.578], [1.447, 2.662, 0.818], [3.594, 2.243, 2.235], [9.177, 7.831, 6.105], [6.34, 10.106, 4.304], [7.568, 0.381, 0.618], [6.124, 6.278, 4.932], [8.185, 4.598, 7.902], [4.545, 0.089, 1.041], [6.776, 3.032, 0.38], [3.395, 1.4, 9.098]]}}, "structure_relaxed_by_dft": {"cubic_cell_side_angstrom": 10.176, "positions_angstrom": {"B": [[2.8, 4.132, 1.355], [3.801, 8.172, 9.36], [9.131, 0.958, 7.772], [4.634, 9.217, 4.887], [3.626, 7.26, 0.7], [5.708, 2.849, 2.193], [1.096, 7.298, 9.218], [7.553, 7.203, 0.802], [9.437, 9.525, 7.303], [9.191, 9.201, 3.158], [1.232, 2.393, 4.038], [1.071, 3.584, 5.387], [2.699, 1.067, 0.843], [7.8, 0.016, 7.348], [9.171, 7.739, 0.672], [2.466, 4.897, 8.186], [0.282, 1.905, 5.387], [9.195, 2.575, 2.139], [6.484, 4.464, 1.932], [3.603, 8.122, 3.942], [9.556, 1.187, 9.477], [7.025, 4.784, 6.327], [1.148, 4.171, 3.866], [3.961, 10.151, 6.218], [6.61, 7.723, 2.203], [2.28, 8.138, 0.001], [9.659, 1.534, 3.904], [6.414, 4.277, 4.937], [6.597, 1.691, 3.184], [4.051, 4.936, 9.098], [6.082, 1.307, 1.553], [8.872, 6.154, 3.205], [8.14, 8.881, 1.63], [1.841, 1.506, 7.764], [6.736, 3.438, 3.49], [1.102, 5.558, 9.191], [4.632, 9.685, 9.285], [8.764, 7.857, 4.182], [8.722, 2.173, 0.544], [8.181, 4.039, 4.538], [2.808, 1.713, 3.946], [4.357, 10.018, 7.757], [10.148, 2.762, 9.753], [4.718, 6.568, 9.604], [0.218, 2.15, 8.097], [10.155, 6.83, 1.957], [1.576, 4.77, 2.325], [2.472, 4.753, 9.918], [7.374, 6.991, 3.598], [1.695, 6.474, 7.808], [2.669, 6.791, 4.56], [8.199, 2.493, 3.525], [4.488, 7.337, 5.238], [1.736, 8.104, 4.074], [1.976, 6.413, 0.443], [0.503, 3.255, 2.581], [7.314, 6.01, 2.081], [8.826, 6.025, 1.162], [2.619, 5.254, 3.947], [8.733, 2.406, 5.134], [3.71, 5.558, 0.546], [0.461, 0.809, 6.799], [7.508, 8.744, 3.335], [2.316, 8.111, 8.408], [10.105, 8.606, 1.823], [0.166, 7.889, 3.354]], "O": [[3.911, 4.748, 3.736], [9.026, 5.065, 4.084], [0.231, 10.15, 9.788], [9.678, 0.226, 3.629], [4.371, 7.283, 6.662], [1.223, 6.088, 1.68]], "Si": [[5.711, 3.011, 6.55], [9.649, 3.464, 6.61], [1.222, 7.24, 6.039], [7.47, 6.691, 7.118], [5.063, 3.17, 8.846], [2.182, 3.366, 6.972], [6.584, 7.213, 9.256], [1.38, 9.695, 0.877], [7.27, 1.375, 6.049], [4.548, 4.591, 2.236], [9.56, 4.715, 9.835], [3.689, 6.629, 7.897], [6.622, 9.558, 8.816], [3.725, 1.976, 5.706], [4.58, 8.165, 2.168], [2.042, 9.569, 6.953], [9.786, 8.585, 9.093], [2.795, 9.95, 4.447], [1.486, 2.699, 0.848], [3.585, 2.308, 2.228], [9.143, 7.948, 6.106], [6.311, 10.099, 4.239], [7.616, 0.367, 0.606], [6.147, 6.279, 4.952], [8.209, 4.626, 7.936], [4.567, 0.088, 1.063], [6.806, 3.087, 0.345], [3.396, 1.35, 9.092]]}}, "run_times": ["melt and quenches on learned NEPs in LAMMPS, and an anneal on PET-MAD-S 1.6, 6 runs (100 atoms): 10,246 to 10,727 s each on 4 vCPUs (AMD EPYC).", "r²SCAN+rVV10 relaxation in VASP, 6 runs (100 atoms): 553 to 1,417 s each on 16 vCPUs (AMD EPYC, Intel Xeon).", "r²SCAN response to a field in VASP, 2 runs (100 atoms): 1,108 to 1,436 s each on 16 vCPUs (AMD EPYC).", "r²SCAN+rVV10 force constants in VASP, with no result: 308 s on 16 vCPUs (Intel Xeon).", "r²SCAN+rVV10 elastic constants in VASP, with no result: 436 s on 16 vCPUs (AMD EPYC).", "HSE06 levels in VASP, 4 runs (100 atoms): 68 to 103 s each on 16 vCPUs (AMD EPYC, Intel Xeon).", "r²SCAN optical spectrum in VASP, 4 runs (100 atoms): 240 to 465 s each on 16 vCPUs (AMD EPYC, Intel Xeon).", "r²SCAN response to a field in VASP, with no result, 2 runs: 2,424 to 3,816 s each on 16 vCPUs (AMD EPYC, Intel Xeon).", "r²SCAN+rVV10 elastic constants in VASP, 5 runs (100 atoms): 941 to 1,519 s each on 16 vCPUs (AMD EPYC).", "r²SCAN+rVV10 force constants in VASP (100 atoms): 391 s on 16 vCPUs (Intel Xeon)."]}